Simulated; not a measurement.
{"formula": "TlS3Cl", "space_group": "P-1", "property": "refractive index and optical absorption", "method": {"name": "r²SCAN+rVV10 by independent particles, moved to HSE06's gap, without excitons, local fields, phonons or spin–orbit coupling", "program": "dft", "known_error": "In our tests on 54 crystals with direct gaps over 1.2 eV, it missed the refractive index measured below the gap by 3% on average, while Abbe numbers were about a quarter too high, and absorption near the edge was often only half the measured."}, "notes": ["Local fields would lower the index and the absorption most for light polarised perpendicular to its chains. If p, d or f levels of Tl form a band edge, spin–orbit coupling mixes them, which can brighten a weak or forbidden transition, though not one that parity forbids, and can shrink the spread between polarisations.", "The onsets share the error of HSE06's gap. In our tests on 150 semiconductors to which it gave 1 to 4 eV, HSE06 missed the measured gap by 0.3 eV on average, and was up to about 1 eV too narrow in ionic ones.", "In our tests on five halides of Tl or Pb, HSE06's gap with the coupling was 0.4 to 1.0 eV narrower than the measured one.", "Coordinates of k are in the reciprocal axes of the conventional cell.", "The remaining notes are on the crystal's structure and ground state.", "Without spin–orbit coupling, the gap in r²SCAN+rVV10 of a halide of Tl or Pb is typically about 10% too narrow."], "caution": "The crystal's structure or ground state is in some doubt; see the notes after the results.", "structure": {"cell": {"a": 4.396, "b": 8.005, "c": 7.754, "alpha": 104.75, "beta": 95.01, "gamma": 93.84}, "sites": [["Tl", "2i", 0.1935, 0.4274, 0.24], ["S", "2i", 0.1258, 0.9664, 0.2358], ["S", "2i", 0.2221, 0.199, 0.7215], ["S", "2i", 0.4176, 0.8087, 0.0887], ["Cl", "2i", 0.284, 0.7014, 0.5761]], "relaxed_in": "r²SCAN+rVV10", "starting_structure": "a calculated one from the Alexandria database"}, "values": {"refractive_index_at_long_wavelengths": 2.3, "electronic_permittivity": 5.28, "refractive_index_at_589_nm": 2.43, "refractive_index_at_589_nm_by_polarisation": {"at 19° from b": 2.21, "at 35° from c": 2.29, "at 3° from a": 2.76}, "birefringence_at_long_wavelengths": 0.451, "birefringence_at_589_nm": 0.554, "abbe_number": 12, "onset_of_direct_absorption_at_1_per_μm_eV": 3.05, "onset_above_band_gap_eV": 0.15, "onset_of_direct_absorption_at_10_per_μm_eV": 3.66, "direct_absorption_at_589_nm_per_μm": 0, "efficiency_of_an_ideal_solar_cell_0.5_μm_thick_by_direct_absorption_percent": 3.8}, "ground_state": {"method": "r²SCAN+rVV10", "program": "dft", "energy_above_hull_meV_per_atom": 59, "magnetic_order": "none"}, "notes_on_the_results": {"notes": ["Every transition is moved up by 0.73 eV, which makes the least direct gap 3.03 eV, as in HSE06. The band gap in HSE06 is 2.90 eV, and without phonons nothing is absorbed between the two.", "The transition across r²SCAN+rVV10's least direct gap, at a point near k = (0.35, −0.4, 0.39), is weak: its Kane energy 2|p|²/m is 0.36 eV, as a mean over polarisations. The first transition at that point whose mean Kane energy is 1 eV or more lies 1.21 eV higher.", "Some polarisation reaches 1 per μm at 3.03 eV, and at 3.16 eV all of them do, a spread of 0.14 eV. The first polarisation lies at 58° from c and the last at 17° from b, 78° apart.", "Up to 10 eV, the mean ε₂, smoothed by 0.1 eV, has a peak of 6.0 at 4.4 eV.", "Sunlight (AM1.5G) offers 2.4 mA/cm² above the band gap of 2.90 eV, of which a film 500 nm thick on a mirror, with no reflection at its front, absorbs 1.6 by direct transitions. With only the radiative loss of a perfect absorber with that gap, a film's efficiency would be 3.8%.", "The remaining notes are on the crystal's structure and ground state.", "The crystal's relaxation moved far from the starting structure."]}, "run_times": {"this_property": ["HSE06 single point with band energies (10 atoms, 48 k-points, bands at 9 k-points): 35 s on 16 vCPUs (Intel Xeon).", "r²SCAN+rVV10 single point with independent-particle optics (10 atoms, 72 k-points, 36-point k-mesh for the optics, 86 bands, k·p interpolation between the k-points): 2.5 min on 4 vCPUs (Intel Xeon).", "r²SCAN+rVV10 single point with independent-particle optics (10 atoms, 72 k-points, 1 k-point for the optics, 19 empty bands): 43 s on 4 vCPUs (Intel Xeon).", "Together these used 22 vCPU-minutes."]}}